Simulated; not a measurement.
{"subject": "Diffusion of Sb along the Σ11 (113)[1-10] symmetric tilt boundary of Cu (fcc)", "series": ["Solutes and the host's own atoms diffusing along the Σ11 (113)[1-10] symmetric tilt boundary of Cu (fcc), in which the moving element changes", "Diffusion of Sb along grain boundaries of Cu (fcc), in which the boundary changes", "Diffusion of Sb along the Σ11 (113)[1-10] symmetric tilt boundary of metals, in which the host changes"], "method": "Plane-wave PAW r²SCAN, at a cutoff of 450 eV, with no spin–orbit coupling, zero-point energy, tunnelling or entropy. The periodic cell has 176 sites and one defect, 9.8 Å from its images. Its size is fixed, as are the atoms at its second boundary, 12.0 Å away. The perfect crystal's cell has 108 sites, and meshes that are about as dense. A learned potential proposed the defect's forms and the hops between them, some of several atoms at once, within about 4.5 Å of the boundary. An optimiser of ours then relaxed on r²SCAN's forces the forms that might be lowest, and the forms and saddles of the lowest routes, aiming at 0.03 eV/Å, on 4 k-points and with a Gaussian smearing of 0.25 eV. Those runs had no spin. It passed by those of the host's hops that the potential, corrected by the case's DFT results, put about 0.3 eV or more under their route's top. Hops in which atoms pass from site to site in a ring round the cell were left out. Each relaxed hop was traced from end to end, in steps that move no atom by more than about 1 Å, so a short one may have no points but its ends and its top. No frequencies were calculated. Each energy is a single point on 30 k-points, with a search for lower electronic states, extrapolated from a smearing of 0.15 eV. There the program solves a few k-points and interpolates to the rest, and the search's trials take a coarser mesh. The other methods are such single points on r²SCAN's deciding structures, on 30 k-points, scaled to their own volume of Cu: PBEsol (360 eV, lengths × 0.9964) and RPBE (360 eV, lengths × 1.0269). Lengths, charges and moments are r²SCAN's. A route is a chain of hops that carries Sb on without end, at least partly along the named direction, and its migration barrier is its highest point over that defect's lowest form. A guest and its vacancy or extra atom travel together, within about half the cell's width, so routes on which they part are left out. Each activation energy counts from the lowest state in its own cell, so where the boundary binds the mover it can have a higher one than the crystal and still carry more. An activation energy adds the cost of forming that defect from the lowest state of Sb in the same cell, with the host's atoms taken from or given to the perfect crystal.", "known_errors": "In random cases without a gap, a second search, twice as hard and on another potential, changed the easiest direction's value by 0.03 eV on average (2% of the mean value), and by over 0.1 eV in 4 of 32, and the other direction's by 0.02 eV on average (1% of the mean value), and by over 0.1 eV in 3 of 32. In tests, mostly of metals' grain boundaries, a new search in a cell of about twice the area changed the easiest direction's value by 0.15 eV on average (8% of the mean value), and by over 0.1 eV in 7 of 12, and the other direction's by 0.13 eV on average (6% of the mean value), and by over 0.1 eV in 3 of 11. One ordered boundary or interface at 0 K isn't a real one, which is more disordered and has many routes.", "lab_check": "This sort missed its lab check, of activation energies in metals. Differences between guests in one metal were off by 0.41 eV, or 148% of their measured size. Differences between metals' self-diffusion were off by 0.50 eV, or 54% of their measured size. Most guests' measurements are of the triple product, which includes segregation, and were compared with the route's top over the guest in the perfect crystal. The median of three of our higher-energy boundaries stood for a polycrystal. Each was taken in its easiest direction, though a real polycrystal needs the harder ones too.", "clean_boundary": {"method": "r²SCAN", "crystal": "fcc", "sigma": 11, "disorientation_deg": 50.48, "energy_J_m2": 0.348, "excess_volume_A": 0.14, "work_of_separation_J_m2": 3.36, "roomiest_hole_radius_A": 1.92, "roomiest_hole_radius_in_the_bulk_A": 1.79, "repeat_in_coincidence_cells": 1, "found_by": "A search of 2,376 trials on interatomic potentials, ranked by the learned PET-MAD, varied the grains' slide, the boundary's number of atoms and its repeat, at the crystal's composition. r²SCAN relaxed the lowest candidates, and this is the lowest of those that ended soundly, or the simplest that ties with it."}, "in_the_perfect_crystal": [{"defect": "Sb on a site", "searched": {"PET-MAD": {"starts": 5, "forms": 1}, "r²SCAN": {"forms": 1}}, "forms": [{"form": "A", "Sb": {"neighbours_A": {"Cu": [2.62, 2.62, 2.62, 2.62, 2.62, 2.62, 2.62, 2.62, 2.62, 2.62, 2.62, 2.62]}, "next_atom_beyond_those_A": 3.6, "Voronoi_volume_A3": 12.7, "from_the_nearest_Cu_site_A": 0.0, "Bader_charge_e": 0.09}, "over_the_lowest_form_eV": {"r²SCAN": 0.0}}], "lowest_form_over_the_lowest_state_of_Sb_here_eV": {"r²SCAN": 0.0, "PBEsol": 0.0, "RPBE": 0.0}}, {"defect": "Sb in place of Cu, with one Cu vacancy", "searched": {"PET-MAD": {"starts": 20, "forms": 5, "paths": 9}, "r²SCAN": {"forms": 2, "paths": 2, "further_tops_looked_at": 1}}, "forms": [{"form": "A", "Sb": {"neighbours_A": {"Cu": [2.56, 2.56, 2.56, 2.56, 2.61, 2.61, 2.68, 2.68, 2.69, 2.69, 2.72]}, "next_atom_beyond_those_A": 3.44, "Voronoi_volume_A3": 14.0, "from_the_nearest_Cu_site_A": 0.18, "Bader_charge_e": 0.09}, "emptiest_Cu_site_before_it_was_emptied": {"neighbours_A": {"Cu": [2.53, 2.53, 2.53, 2.53, 2.53, 2.53, 2.53, 2.53, 2.53, 2.53, 2.53, 2.53]}, "next_atom_beyond_those_A": 3.58, "Voronoi_volume_A3": 11.4}, "nearest_atom_to_that_site_now_A": 2.34, "Sb_to_that_A": 2.34, "over_the_lowest_form_eV": {"r²SCAN": 0.0}}, {"form": "B", "Sb": {"neighbours_A": {"Cu": [2.61, 2.62, 2.62, 2.62, 2.62, 2.62, 2.62, 2.63, 2.63, 2.63, 2.63, 2.63]}, "next_atom_beyond_those_A": 3.58, "Voronoi_volume_A3": 12.8, "from_the_nearest_Cu_site_A": 0.02, "Bader_charge_e": 0.09}, "emptiest_Cu_site_before_it_was_emptied": {"neighbours_A": {"Cu": [2.53, 2.53, 2.53, 2.53, 2.53, 2.53, 2.53, 2.53, 2.53, 2.53, 2.53, 2.53]}, "next_atom_beyond_those_A": 3.58, "Voronoi_volume_A3": 11.4}, "nearest_atom_to_that_site_now_A": 2.43, "Sb_to_that_A": 4.36, "over_the_lowest_form_eV": {"r²SCAN": 0.42}}], "lowest_form_over_the_lowest_state_of_Sb_here_eV": {"r²SCAN": 0.73, "PBEsol": 0.84, "RPBE": 0.65}, "main_hops": [{"hop": 1, "between_forms": ["A", "A"], "atoms_that_move_A": [["Sb", 2.16]], "Sb_at_the_top": {"neighbours_A": {"Cu": [2.45, 2.45, 2.45, 2.45, 2.8, 2.8, 2.8, 2.8]}, "next_atom_beyond_those_A": 3.33, "Voronoi_volume_A3": 15.6, "Bader_charge_e": 0.16}, "top_over_its_two_ends_eV": {"r²SCAN": [0.56, 0.56]}, "top_over_the_lowest_form_eV": {"r²SCAN": 0.56}}, {"hop": 2, "between_forms": ["A", "B"], "atoms_that_move_A": [["Cu", 2.42]], "Cu_at_the_top": {"neighbours_A": {"Cu": [2.33, 2.34, 2.35, 2.36]}, "next_atom_beyond_those_A": 2.7, "Voronoi_volume_A3": 14.5, "Bader_charge_e": 0.08}, "top_over_its_two_ends_eV": {"r²SCAN": [0.89, 0.48]}, "top_over_the_lowest_form_eV": {"r²SCAN": 0.89}}], "lowest_route_in_any_direction": {"hops_in_a_repeat": 7, "repeat_A": 2.53, "highest_hop": 2, "migration_barrier_eV": {"r²SCAN": 0.89, "PBEsol": 0.89, "RPBE": 0.76}}}, {"defect": "Sb as an interstitial, or on a site beside an interstitial Cu atom", "not_calculated": "The learned potential put this defect's forms, and any routes that it found, over 1 eV above another's."}], "at_the_boundary": [{"defect": "Sb on a site", "searched": {"PET-MAD": {"starts": 21, "forms": 5}, "r²SCAN": {"forms": 1}}, "forms": [{"form": "A", "Sb": {"height_A": 0.0, "neighbours_A": {"Cu": [2.62, 2.62, 2.63, 2.63, 2.65, 2.65, 2.66, 2.66, 2.69, 2.69, 2.69, 2.7]}, "next_atom_beyond_those_A": 3.59, "Voronoi_volume_A3": 13.5, "from_the_nearest_Cu_site_A": 0.04, "Bader_charge_e": 0.06}, "over_the_lowest_form_eV": {"r²SCAN": 0.0}}], "lowest_form_over_the_lowest_state_of_Sb_here_eV": {"r²SCAN": 0.0, "PBEsol": 0.0, "RPBE": 0.0}}, {"defect": "Sb in place of Cu, with one Cu vacancy", "searched": {"PET-MAD": {"starts": 142, "forms": 112, "paths": 206}, "r²SCAN": {"forms": 12, "paths": 12, "further_tops_looked_at": 4}}, "forms": [{"form": "A", "Sb": {"height_A": 0.7, "neighbours_A": {"Cu": [2.54, 2.6, 2.6, 2.66, 2.66, 2.74, 2.74, 2.78, 2.92, 2.92, 3.15, 3.15]}, "next_atom_beyond_those_A": 3.45, "Voronoi_volume_A3": 15.9, "from_the_nearest_Cu_site_A": 0.5, "Bader_charge_e": 0.12}, "emptiest_Cu_site_before_it_was_emptied": {"height_A": 1.19, "neighbours_A": {"Cu": [2.39, 2.49, 2.51, 2.51, 2.51, 2.51, 2.53, 2.53, 2.57, 2.59, 2.59]}, "next_atom_beyond_those_A": 3.48, "Voronoi_volume_A3": 11.8}, "nearest_atom_to_that_site_now_A": 1.89, "Sb_to_that_A": 1.89, "over_the_lowest_form_eV": {"r²SCAN": 0.0}}, {"form": "B", "Sb": {"height_A": 0.08, "neighbours_A": {"Cu": [2.56, 2.59, 2.59, 2.62, 2.62, 2.68, 2.68, 2.75, 2.75, 2.77, 2.77]}, "next_atom_beyond_those_A": 3.46, "Voronoi_volume_A3": 14.7, "from_the_nearest_Cu_site_A": 0.19, "Bader_charge_e": 0.05}, "emptiest_Cu_site_before_it_was_emptied": {"height_A": 1.19, "neighbours_A": {"Cu": [2.39, 2.49, 2.51, 2.51, 2.51, 2.51, 2.53, 2.53, 2.57, 2.59, 2.59]}, "next_atom_beyond_those_A": 3.48, "Voronoi_volume_A3": 11.8}, "nearest_atom_to_that_site_now_A": 2.37, "Sb_to_that_A": 2.38, "over_the_lowest_form_eV": {"r²SCAN": 0.16}}, {"form": "C", "Sb": {"height_A": 1.14, "neighbours_A": {"Cu": [2.48, 2.54, 2.54, 2.61, 2.62, 2.66, 2.72, 2.72, 2.78, 2.81]}, "next_atom_beyond_those_A": 3.17, "Voronoi_volume_A3": 14.7, "from_the_nearest_Cu_site_A": 0.29, "Bader_charge_e": 0.08}, "emptiest_Cu_site_before_it_was_emptied": {"height_A": 1.19, "neighbours_A": {"Cu": [2.39, 2.49, 2.51, 2.51, 2.51, 2.51, 2.53, 2.53, 2.57, 2.59, 2.59]}, "next_atom_beyond_those_A": 3.48, "Voronoi_volume_A3": 11.8}, "nearest_atom_to_that_site_now_A": 2.24, "Sb_to_that_A": 2.24, "over_the_lowest_form_eV": {"r²SCAN": 0.21}}, {"form": "D", "Sb": {"height_A": 1.21, "neighbours_A": {"Cu": [2.52, 2.54, 2.55, 2.57, 2.58, 2.68, 2.71, 2.74, 2.74, 2.89]}, "next_atom_beyond_those_A": 3.3, "Voronoi_volume_A3": 14.9, "from_the_nearest_Cu_site_A": 0.3, "Bader_charge_e": 0.1}, "emptiest_Cu_site_before_it_was_emptied": {"height_A": 2.2, "neighbours_A": {"Cu": [2.49, 2.51, 2.51, 2.53, 2.53, 2.54, 2.54, 2.54, 2.54, 2.55, 2.57, 2.57]}, "next_atom_beyond_those_A": 3.55, "Voronoi_volume_A3": 11.5}, "nearest_atom_to_that_site_now_A": 2.24, "Sb_to_that_A": 2.24, "over_the_lowest_form_eV": {"r²SCAN": 0.36}}, {"form": "E", "Sb": {"height_A": 1.06, "neighbours_A": {"Cu": [2.45, 2.56, 2.57, 2.63, 2.63, 2.69, 2.7, 2.71, 2.74, 2.76]}, "next_atom_beyond_those_A": 3.4, "Voronoi_volume_A3": 15.1, "from_the_nearest_Cu_site_A": 0.23, "Bader_charge_e": 0.11}, "emptiest_Cu_site_before_it_was_emptied": {"height_A": 0.0, "neighbours_A": {"Cu": [2.53, 2.53, 2.57, 2.57, 2.57, 2.57, 2.57, 2.57, 2.59, 2.59, 2.59, 2.59]}, "next_atom_beyond_those_A": 3.6, "Voronoi_volume_A3": 12.1}, "nearest_atom_to_that_site_now_A": 2.35, "Sb_to_that_A": 2.35, "over_the_lowest_form_eV": {"r²SCAN": 0.5}}, {"form": "F", "Sb": {"height_A": 1.12, "neighbours_A": {"Cu": [2.47, 2.59, 2.61, 2.62, 2.63, 2.64, 2.65, 2.65, 2.65, 2.66, 2.71]}, "next_atom_beyond_those_A": 3.52, "Voronoi_volume_A3": 13.3, "from_the_nearest_Cu_site_A": 0.13, "Bader_charge_e": 0.06}, "emptiest_Cu_site_before_it_was_emptied": {"height_A": 1.19, "neighbours_A": {"Cu": [2.39, 2.49, 2.51, 2.51, 2.51, 2.51, 2.53, 2.53, 2.57, 2.59, 2.59]}, "next_atom_beyond_those_A": 3.48, "Voronoi_volume_A3": 11.8}, "nearest_atom_to_that_site_now_A": 2.22, "Sb_to_that_A": 3.35, "over_the_lowest_form_eV": {"r²SCAN": 0.54}}, {"form": "G", "Sb": {"height_A": 1.15, "neighbours_A": {"Cu": [2.49, 2.61, 2.63, 2.63, 2.63, 2.63, 2.65, 2.65, 2.66, 2.68, 2.71]}, "next_atom_beyond_those_A": 3.43, "Voronoi_volume_A3": 13.5, "from_the_nearest_Cu_site_A": 0.07, "Bader_charge_e": 0.09}, "emptiest_Cu_site_before_it_was_emptied": {"height_A": 2.2, "neighbours_A": {"Cu": [2.49, 2.51, 2.51, 2.53, 2.53, 2.54, 2.54, 2.54, 2.54, 2.55, 2.57, 2.57]}, "next_atom_beyond_those_A": 3.55, "Voronoi_volume_A3": 11.5}, "nearest_atom_to_that_site_now_A": 2.35, "Sb_to_that_A": 4.32, "over_the_lowest_form_eV": {"r²SCAN": 0.78}}], "lowest_form_over_the_lowest_state_of_Sb_here_eV": {"r²SCAN": 0.54, "PBEsol": 0.58, "RPBE": 0.45}, "main_hops": [{"hop": 1, "between_forms": ["C", "C"], "atoms_that_move_A": [["Sb", 1.96]], "Sb_at_the_top": {"height_A": 1.0, "neighbours_A": {"Cu": [2.47, 2.5, 2.5, 2.56, 2.57, 2.79, 2.8, 2.84, 2.85]}, "next_atom_beyond_those_A": 3.37, "Voronoi_volume_A3": 15.5, "Bader_charge_e": 0.09}, "top_over_its_two_ends_eV": {"r²SCAN": [0.13, 0.13]}, "top_over_the_lowest_form_eV": {"r²SCAN": 0.34}}, {"hop": 2, "between_forms": ["F", "C"], "atoms_that_move_A": [["Cu", 2.1]], "Cu_at_the_top": {"height_A": 0.18, "neighbours_A": {"Cu": [2.38, 2.43, 2.49, 2.57, 2.65, 2.8], "Sb": [2.77]}, "next_atom_beyond_those_A": 3.04, "Voronoi_volume_A3": 15.4, "Bader_charge_e": 0.11}, "top_over_its_two_ends_eV": {"r²SCAN": [0.15, 0.47]}, "top_over_the_lowest_form_eV": {"r²SCAN": 0.69}}, {"hop": 3, "between_forms": ["A", "F"], "atoms_that_move_A": [["Cu", 2.54]], "Cu_at_the_top": {"height_A": 1.21, "neighbours_A": {"Cu": [2.32, 2.36, 2.46, 2.55, 2.79, 2.8, 2.86], "Sb": [2.48]}, "next_atom_beyond_those_A": 2.93, "Voronoi_volume_A3": 14.4, "Bader_charge_e": 0.04}, "top_over_its_two_ends_eV": {"r²SCAN": [0.77, 0.23]}, "top_over_the_lowest_form_eV": {"r²SCAN": 0.77}}, {"hop": 4, "between_forms": ["E", "B"], "atoms_that_move_A": [["Sb", 2.16]], "Sb_at_the_top": {"height_A": 0.59, "neighbours_A": {"Cu": [2.37, 2.49, 2.5]}, "next_atom_beyond_those_A": 2.76, "Voronoi_volume_A3": 16.6, "Bader_charge_e": 0.17}, "top_over_its_two_ends_eV": {"r²SCAN": [0.29, 0.63]}, "top_over_the_lowest_form_eV": {"r²SCAN": 0.79}}, {"hop": 5, "between_forms": ["C", "G"], "atoms_that_move_A": [["Cu", 2.35]], "Cu_at_the_top": {"height_A": 1.55, "neighbours_A": {"Cu": [2.35, 2.37, 2.37, 2.39]}, "next_atom_beyond_those_A": 2.63, "Voronoi_volume_A3": 14.6, "Bader_charge_e": 0.07}, "top_over_its_two_ends_eV": {"r²SCAN": [0.83, 0.27]}, "top_over_the_lowest_form_eV": {"r²SCAN": 1.05}}, {"hop": 6, "between_forms": ["A", "one that isn't listed"], "atoms_that_move_A": [["Cu", 2.88]], "Cu_at_the_top": {"height_A": 0.92, "neighbours_A": {"Cu": [2.31, 2.33, 2.47, 2.53, 2.65, 2.69], "Sb": [2.45]}, "next_atom_beyond_those_A": 2.99, "Voronoi_volume_A3": 14.9, "Bader_charge_e": 0.04}, "top_over_the_lowest_form_eV": {"r²SCAN": 1.11}}, {"hop": 7, "between_forms": ["E", "one that isn't listed"], "atoms_that_move_A": [["Cu", 2.56]], "Cu_at_the_top": {"height_A": 0.64, "neighbours_A": {"Cu": [2.35, 2.35, 2.36, 2.48, 2.54, 2.61, 2.69]}, "next_atom_beyond_those_A": 3.06, "Voronoi_volume_A3": 14.7, "Bader_charge_e": 0.05}, "top_over_the_lowest_form_eV": {"r²SCAN": 1.11}}, {"hop": 8, "between_forms": ["D", "G"], "atoms_that_move_A": [["Cu", 2.38]], "Cu_at_the_top": {"height_A": 2.19, "neighbours_A": {"Cu": [2.35, 2.36, 2.36, 2.38]}, "next_atom_beyond_those_A": 2.63, "Voronoi_volume_A3": 14.5, "Bader_charge_e": 0.06}, "top_over_its_two_ends_eV": {"r²SCAN": [0.77, 0.36]}, "top_over_the_lowest_form_eV": {"r²SCAN": 1.13}}], "lowest_route_along_[1-10]": {"hops_in_a_repeat": 5, "repeat_A": {"[1-10]": 2.53, "[33-2]": 0.0}, "highest_hop": 3, "migration_barrier_eV": {"r²SCAN": 0.77, "PBEsol": 0.81, "RPBE": 0.66}}, "lowest_route_along_[33-2]": {"hops_in_a_repeat": 12, "repeat_A": {"[1-10]": 1.26, "[33-2]": 4.19}, "highest_hop": 8, "migration_barrier_eV": {"r²SCAN": 1.13, "PBEsol": 1.19, "RPBE": 0.98}}}, {"defect": "Sb as an interstitial, or on a site beside an interstitial Cu atom", "not_calculated": "The learned potential put this defect's forms, and any routes that it found, over 1 eV above another's."}], "result": {"in the perfect crystal": {"carried_in_r²SCAN_by": "Sb in place of Cu, with one Cu vacancy", "activation_energy_eV": {"r²SCAN": 1.63, "PBEsol": 1.73, "RPBE": 1.41}}, "along [1-10]": {"carried_in_r²SCAN_by": "Sb in place of Cu, with one Cu vacancy", "activation_energy_eV": {"r²SCAN": 1.3, "PBEsol": 1.39, "RPBE": 1.1}}, "along [33-2]": {"carried_in_r²SCAN_by": "Sb in place of Cu, with one Cu vacancy", "activation_energy_eV": {"r²SCAN": 1.67, "PBEsol": 1.77, "RPBE": 1.43}}, "segregation_energy_eV_negative_if_bound": {"r²SCAN": -0.44, "PBEsol": -0.44, "RPBE": -0.34}, "easiest_top_over_the_lowest_state_in_the_perfect_crystal_eV": {"r²SCAN": 0.87, "PBEsol": 0.95, "RPBE": 0.77}, "easiest_direction_less_the_perfect_crystal_eV": {"r²SCAN": -0.32, "PBEsol": -0.35, "RPBE": -0.31}, "agreement": "The methods agree on the sign. In r²SCAN, PBEsol and RPBE the activation energy is lower along the boundary. They span 0.04 eV, or 11% of the largest.", "with_the_segregation_energy_counted": {"about": "That difference plus the segregation energy is the change in the activation energy of the flux of Sb, while it's dilute and in equilibrium with the perfect crystal. A strongly bound one soon fills its sites, and then gains less.", "easiest_direction_less_the_perfect_crystal_eV": {"r²SCAN": -0.76, "PBEsol": -0.78, "RPBE": -0.65}, "agreement": "The methods agree on the sign. In r²SCAN, PBEsol and RPBE that flux has a lower activation energy along the boundary. They span 0.13 eV, or 17% of the largest."}, "log10_rates": {"about": "The common logarithm of (kT/h) exp(−E/kT), per second, with that activation energy as E. The prefactor is assumed, and entropies and correlation are left out, so it may be off by a few powers of ten.", "at_100_C": {"easiest direction": {"r²SCAN": -4.7, "PBEsol": -5.9, "RPBE": -2.0, "spread": 3.9}, "perfect crystal": {"r²SCAN": -9.1, "PBEsol": -10.5, "RPBE": -6.2, "spread": 4.3}}, "at_400_C": {"easiest direction": {"r²SCAN": 3.4, "PBEsol": 2.7, "RPBE": 4.9, "spread": 2.2}, "perfect crystal": {"r²SCAN": 0.9, "PBEsol": 0.2, "RPBE": 2.6, "spread": 2.4}}}}, "structures": {"of": "Sb in place of Cu, with one Cu vacancy, at the boundary, relaxed in r²SCAN", "cell_A": [[5.0567, -8.3857, 0.0], [5.0567, 8.3857, 0.0], [0.0, 0.0, 24.0057]], "boundary_at_z_A": 12.0, "symbols": "Cu Cu Cu Cu Cu Cu Cu Cu Cu Cu Cu Cu Cu Cu Cu Cu Cu Cu Cu Cu Cu Cu Cu Cu Cu Cu Cu Cu Cu Cu Cu Cu Cu Cu Cu Cu Cu Cu Cu Cu Cu Cu Cu Cu Cu Cu Cu Cu Cu Cu Cu Cu Cu Cu Cu Cu Cu Cu Cu Cu Cu Cu Cu Cu Cu Cu Cu Cu Cu Cu Cu Cu Cu Cu Cu Cu Cu Cu Cu Cu Cu Cu Cu Cu Cu Cu Cu Cu Cu Cu Cu Cu Cu Cu Cu Cu Cu Cu Cu Cu Cu Cu Cu Cu Cu Cu Cu Cu Cu Cu Cu Cu Cu Cu Cu Cu Cu Cu Cu Cu Cu Cu Cu Cu Cu Cu Cu Cu Cu Cu Cu Cu Cu Cu Cu Cu Cu Cu Cu Cu Cu Cu Cu Cu Cu Cu Cu Cu Cu Cu Cu Cu Cu Cu Cu Cu Cu Cu Cu Cu Cu Cu Cu Cu Cu Cu Cu Cu Cu Cu Cu Cu Cu Cu Sb", "lowest_form_A": [[3.16, 2.12, 0.0], [1.9, 0.2, 1.2], [1.9, 0.2, 22.81], [5.69, 2.12, 0.0], [4.42, 0.2, 1.2], [4.42, 0.2, 22.81], [6.95, 6.31, 0.0], [5.69, 4.39, 1.2], [5.69, 4.39, 22.81], [6.95, -2.08, 0.0], [5.69, -4.0, 1.2], [5.69, -4.0, 22.81], [8.22, 2.12, 0.0], [6.95, 0.2, 1.2], [6.95, 0.2, 22.81], [9.48, 6.31, 0.0], [8.22, 4.39, 1.2], [8.22, 4.39, 22.81], [9.48, -2.08, 0.0], [8.22, -4.0, 1.2], [8.22, -4.0, 22.81], [10.75, 2.12, 0.0], [9.48, 0.2, 1.2], [9.48, 0.2, 22.81], [1.9, 2.47, 2.2], [0.64, 0.57, 3.33], [3.16, 2.86, 4.38], [1.91, 0.96, 5.47], [1.91, 3.25, 6.54], [0.65, 1.35, 7.63], [3.17, 3.63, 8.7], [1.91, 1.7, 9.81], [0.58, 1.93, 12.04], [1.91, 1.74, 14.2], [3.16, 3.62, 15.31], [0.65, 1.34, 16.38], [1.91, 3.24, 17.47], [1.9, 0.95, 18.53], [3.16, 2.85, 19.63], [0.64, 0.57, 20.68], [1.9, 2.47, 21.8], [4.43, 2.47, 2.2], [3.16, 0.57, 3.33], [5.69, 2.86, 4.37], [4.43, 0.96, 5.47], [4.43, 3.24, 6.53], [3.17, 1.35, 7.63], [5.71, 3.62, 8.65], [4.45, 1.71, 9.78], [4.53, 3.97, 10.8], [3.25, 1.93, 12.04], [4.42, 3.97, 13.2], [4.43, 1.71, 14.24], [5.7, 3.61, 15.33], [3.17, 1.34, 16.38], [4.43, 3.23, 17.48], [4.43, 0.95, 18.54], [5.69, 2.85, 19.63], [3.16, 0.57, 20.68], [4.42, 2.47, 21.8], [5.69, 6.66, 2.2], [4.43, 4.76, 3.32], [6.96, 7.05, 4.37], [5.7, 5.15, 5.47], [5.7, 7.44, 6.52], [4.43, 5.53, 7.62], [6.97, 7.82, 8.66], [5.71, 5.9, 9.78], [5.71, 8.15, 10.8], [4.45, 6.27, 12.02], [5.72, 8.15, 13.22], [5.7, 5.89, 14.21], [6.97, 7.8, 15.34], [4.43, 5.52, 16.38], [5.7, 7.42, 17.48], [5.69, 5.14, 18.53], [6.96, 7.04, 19.64], [4.43, 4.76, 20.68], [5.69, 6.66, 21.8], [5.69, -1.72, 2.2], [4.43, -3.62, 3.32], [6.96, -1.34, 4.37], [5.7, -3.24, 5.47], [5.7, -0.95, 6.52], [4.44, -2.85, 7.62], [6.97, -0.56, 8.68], [5.69, -2.45, 9.8], [5.69, -0.17, 10.81], [4.43, -2.11, 12.02], [5.68, -0.17, 13.22], [5.71, -2.49, 14.21], [6.97, -0.59, 15.33], [4.44, -2.87, 16.38], [5.7, -0.96, 17.48], [5.7, -3.24, 18.54], [6.96, -1.35, 19.64], [4.43, -3.63, 20.68], [5.69, -1.72, 21.8], [6.96, 2.47, 2.2], [5.69, 0.57, 3.32], [8.23, 2.86, 4.37], [6.96, 0.96, 5.46], [6.96, 3.24, 6.51], [5.71, 1.34, 7.62], [8.23, 3.62, 8.65], [6.97, 1.73, 9.79], [6.97, 3.99, 10.8], [5.73, 2.07, 12.02], [6.97, 3.98, 13.2], [6.97, 1.72, 14.23], [8.24, 3.61, 15.33], [5.7, 1.32, 16.39], [6.96, 3.23, 17.47], [6.96, 0.94, 18.54], [8.22, 2.85, 19.63], [5.69, 0.57, 20.68], [6.95, 2.47, 21.8], [8.22, 6.67, 2.2], [6.96, 4.76, 3.33], [9.49, 7.05, 4.37], [8.23, 5.15, 5.47], [8.23, 7.44, 6.52], [6.97, 5.54, 7.61], [9.5, 7.81, 8.67], [8.23, 5.91, 9.78], [8.23, 8.15, 10.8], [6.97, 6.24, 12.0], [8.22, 8.16, 13.22], [8.24, 5.89, 14.21], [9.49, 7.8, 15.35], [6.96, 5.52, 16.38], [8.23, 7.42, 17.48], [8.23, 5.14, 18.53], [9.49, 7.04, 19.64], [6.96, 4.76, 20.68], [8.22, 6.66, 21.8], [8.22, -1.72, 2.2], [6.96, -3.62, 3.32], [9.49, -1.34, 4.37], [8.23, -3.23, 5.47], [8.23, -0.95, 6.52], [6.97, -2.84, 7.62], [9.5, -0.57, 8.67], [8.25, -2.45, 9.8], [8.25, -0.17, 10.81], [6.97, -1.92, 12.06], [8.26, -0.17, 13.22], [8.22, -2.49, 14.2], [9.5, -0.58, 15.35], [6.97, -2.87, 16.37], [8.22, -0.96, 17.48], [8.22, -3.24, 18.54], [9.49, -1.34, 19.64], [6.96, -3.62, 20.68], [8.22, -1.72, 21.8], [9.48, 2.47, 2.2], [8.22, 0.57, 3.32], [10.76, 2.86, 4.38], [9.49, 0.96, 5.47], [9.5, 3.24, 6.53], [8.23, 1.34, 7.62], [10.77, 3.63, 8.71], [9.49, 1.71, 9.78], [9.41, 3.98, 10.81], [8.22, 2.07, 12.02], [9.52, 3.97, 13.21], [9.51, 1.71, 14.24], [10.78, 3.62, 15.31], [8.23, 1.32, 16.39], [9.49, 3.23, 17.48], [9.49, 0.95, 18.54], [10.75, 2.85, 19.63], [8.22, 0.57, 20.68], [9.48, 2.47, 21.8], [1.91, 4.04, 11.31]], "top_of_the_easiest_route_A": [[3.16, 2.12, 0.0], [1.9, 0.2, 1.2], [1.9, 0.2, 22.81], [5.69, 2.12, 0.0], [4.42, 0.2, 1.2], [4.42, 0.2, 22.81], [6.95, 6.31, 0.0], [5.69, 4.39, 1.2], [5.69, 4.39, 22.81], [6.95, -2.08, 0.0], [5.69, -4.0, 1.2], [5.69, -4.0, 22.81], [8.22, 2.12, 0.0], [6.95, 0.2, 1.2], [6.95, 0.2, 22.81], [9.48, 6.31, 0.0], [8.22, 4.39, 1.2], [8.22, 4.39, 22.81], [9.48, -2.08, 0.0], [8.22, -4.0, 1.2], [8.22, -4.0, 22.81], [10.75, 2.12, 0.0], [9.48, 0.2, 1.2], [9.48, 0.2, 22.81], [1.9, 2.47, 2.2], [0.63, 0.57, 3.32], [3.16, 2.85, 4.37], [1.9, 0.95, 5.46], [1.9, 3.24, 6.52], [0.62, 1.32, 7.6], [3.18, 3.61, 8.68], [1.89, 1.62, 9.75], [0.58, 1.93, 12.04], [1.95, 1.74, 14.2], [3.24, 3.64, 15.46], [0.68, 1.36, 16.39], [1.92, 3.24, 17.51], [1.92, 0.96, 18.55], [3.18, 2.86, 19.65], [0.64, 0.57, 20.68], [1.9, 2.47, 21.81], [4.42, 2.47, 2.2], [3.16, 0.57, 3.32], [5.68, 2.85, 4.37], [4.42, 0.95, 5.46], [4.42, 3.24, 6.53], [3.16, 1.33, 7.61], [5.66, 3.62, 8.7], [4.44, 1.7, 9.8], [4.48, 3.97, 11.0], [3.21, 1.86, 11.98], [2.78, 3.94, 13.21], [4.43, 1.82, 14.17], [5.72, 3.64, 15.33], [3.2, 1.34, 16.39], [4.48, 3.24, 17.52], [4.45, 0.96, 18.55], [5.72, 2.86, 19.65], [3.17, 0.57, 20.69], [4.43, 2.47, 21.81], [5.68, 6.66, 2.2], [4.42, 4.76, 3.32], [6.95, 7.04, 4.36], [5.68, 5.14, 5.46], [5.68, 7.43, 6.51], [4.42, 5.53, 7.62], [6.94, 7.78, 8.65], [5.67, 5.87, 9.82], [5.7, 8.12, 10.82], [4.45, 6.26, 12.07], [5.74, 8.15, 13.23], [5.72, 5.88, 14.23], [7.0, 7.81, 15.35], [4.49, 5.55, 16.42], [5.73, 7.44, 17.5], [5.73, 5.15, 18.56], [6.98, 7.05, 19.64], [4.44, 4.77, 20.69], [5.7, 6.67, 21.81], [5.69, -1.72, 2.2], [4.42, -3.62, 3.32], [6.95, -1.34, 4.37], [5.68, -3.24, 5.47], [5.69, -0.95, 6.53], [4.41, -2.85, 7.61], [6.96, -0.56, 8.68], [5.63, -2.42, 9.77], [5.69, -0.2, 10.82], [4.45, -2.12, 12.02], [5.71, -0.18, 13.23], [5.76, -2.5, 14.21], [6.98, -0.55, 15.36], [4.47, -2.86, 16.37], [5.71, -0.94, 17.48], [5.71, -3.23, 18.54], [6.97, -1.34, 19.64], [4.44, -3.62, 20.68], [5.7, -1.72, 21.81], [6.95, 2.47, 2.2], [5.69, 0.57, 3.32], [8.21, 2.85, 4.37], [6.95, 0.95, 5.47], [6.94, 3.24, 6.52], [5.69, 1.34, 7.63], [8.19, 3.61, 8.65], [6.96, 1.72, 9.8], [6.92, 3.97, 10.81], [5.72, 2.04, 12.02], [6.94, 3.98, 13.2], [6.97, 1.73, 14.23], [8.26, 3.62, 15.32], [5.7, 1.36, 16.37], [6.99, 3.24, 17.48], [6.97, 0.96, 18.54], [8.24, 2.86, 19.63], [5.7, 0.57, 20.68], [6.96, 2.47, 21.81], [8.22, 6.66, 2.2], [6.95, 4.76, 3.32], [9.48, 7.04, 4.37], [8.21, 5.14, 5.46], [8.21, 7.43, 6.51], [6.93, 5.52, 7.61], [9.47, 7.82, 8.66], [8.18, 5.88, 9.77], [8.22, 8.1, 10.79], [6.97, 6.22, 12.01], [8.25, 8.15, 13.22], [8.26, 5.89, 14.21], [9.52, 7.82, 15.34], [7.0, 5.53, 16.39], [8.25, 7.43, 17.48], [8.25, 5.15, 18.54], [9.5, 7.05, 19.64], [6.97, 4.77, 20.69], [8.23, 6.67, 21.81], [8.21, -1.72, 2.2], [6.95, -3.62, 3.33], [9.48, -1.34, 4.36], [8.21, -3.24, 5.47], [8.22, -0.95, 6.53], [6.95, -2.85, 7.62], [9.49, -0.58, 8.67], [8.25, -2.45, 9.8], [8.23, -0.19, 10.83], [7.0, -2.02, 12.08], [8.27, -0.17, 13.23], [8.29, -2.4, 14.31], [9.54, -0.55, 15.37], [6.99, -2.84, 16.41], [8.25, -0.94, 17.49], [8.24, -3.23, 18.55], [9.5, -1.33, 19.64], [6.96, -3.62, 20.68], [8.22, -1.72, 21.8], [9.48, 2.47, 2.2], [8.21, 0.57, 3.32], [10.74, 2.85, 4.36], [9.48, 0.95, 5.46], [9.47, 3.23, 6.51], [8.22, 1.34, 7.62], [10.7, 3.6, 8.62], [9.47, 1.69, 9.79], [9.34, 3.98, 10.8], [8.21, 2.07, 12.03], [9.54, 3.98, 13.2], [9.53, 1.72, 14.24], [10.84, 3.63, 15.29], [8.25, 1.35, 16.39], [9.52, 3.25, 17.46], [9.51, 0.96, 18.54], [10.76, 2.86, 19.64], [8.23, 0.57, 20.68], [9.49, 2.47, 21.81], [1.8, 3.98, 10.94]]}, "run_times": ["search for forms and paths on the learned potential PET-MAD, 13 runs (107 to 176 atoms): 2 to 4,158 s each on 8 vCPUs (AMD EPYC, Intel Xeon).", "search for forms and paths on the learned potential PET-MAD, 2 runs (175 to 177 atoms): 1,182 to 6,591 s each on 16 vCPUs (AMD EPYC, Intel Xeon).", "force constants on the learned potential PET-MAD, from which DFT's optimiser starts, 10 runs (175 to 176 atoms): 73 to 223 s each on 8 vCPUs (AMD EPYC, Intel Xeon).", "r²SCAN relaxations of forms, paths and saddles in the DFT code, 11 runs (175 to 176 atoms): 14 to 68 s each on one H100.", "r²SCAN single point, with a search for lower electronic states, in the DFT code, 16 runs (175 to 176 atoms): 56 to 65 s each on one H100.", "PBEsol stresses of the perfect crystal, for its lattice, in the DFT code (1 atoms): 4 s on 16 vCPUs (AMD EPYC).", "PBEsol single point, with a search for lower electronic states, in the DFT code, 5 runs (175 to 176 atoms): 25 to 31 s each on one H100.", "RPBE stresses of the perfect crystal, for its lattice, in the DFT code (1 atoms): 5 s on 16 vCPUs (AMD EPYC).", "RPBE single point, with a search for lower electronic states, in the DFT code, 5 runs (175 to 176 atoms): 27 to 36 s each on one H100.", "r²SCAN single point, with a search for lower electronic states, in the DFT code, 6 runs (107 to 176 atoms): 357 to 789 s each on 16 vCPUs (AMD EPYC, Intel Xeon).", "PBEsol single point, with a search for lower electronic states, in the DFT code (176 atoms): 521 s on 16 vCPUs (AMD EPYC).", "RPBE single point, with a search for lower electronic states, in the DFT code (176 atoms): 469 s on 16 vCPUs (AMD EPYC).", "r²SCAN relaxations of forms, paths and saddles in the DFT code, 5 runs (107 to 108 atoms): 113 to 264 s each on 8 vCPUs (AMD EPYC, Intel Xeon).", "r²SCAN single point, with a search for lower electronic states, in the DFT code (108 atoms): 29 s on one H200.", "PBEsol single point, with a search for lower electronic states, in the DFT code, 4 runs (107 to 108 atoms): 311 to 496 s each on 8 vCPUs (AMD EPYC).", "RPBE single point, with a search for lower electronic states, in the DFT code, 4 runs (107 to 108 atoms): 311 to 351 s each on 8 vCPUs (AMD EPYC)."]}